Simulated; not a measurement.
{"formula": "Ba2ZrTiO6", "space_group": "Fm-3m", "property": "Bader charges", "method": {"name": "r²SCAN, with Bader's analysis of the density", "program": "our DFT code", "known_error": "In our tests on over 100 crystals, our DFT code's and VASP's mean charges of an element differed by 0.01 e in the median, and by about 0.3 e at most, in perchlorates, where our DFT code's match a calculation with all the electrons."}, "notes": ["A Bader charge is not an oxidation state: in a salt it's usually smaller, and in an alloy it also counts how the atoms share the space.", "Our own script averages the atoms' charges, and gives any maximum of the density on a bond between two like atoms of a non-metal or metalloid to those atoms.", "The remaining notes are on the crystal's structure and ground state.", "The gap in r²SCAN is typically 20 to 30% too narrow, by our tests."], "values": {"mean_charges_e": {"Ba": 1.57, "Zr": 2.61, "Ti": 2.35, "O": -1.35}, "mean_basin_volumes_Å3": {"Ba": 21.3, "Zr": 9.9, "Ti": 6.9, "O": 13.0}}, "structure": {"cell": {"a": 8.191}, "sites": [["Ba", "8c", 0.25, 0.25, 0.25], ["Zr", "4a", 0, 0, 0], ["Ti", "4b", 0.5, 0.5, 0.5], ["O", "24e", 0.2573, 0, 0]], "relaxed_in": "r²SCAN", "starting_structure": "a calculated one from the Open Quantum Materials Database"}, "ground_state": {"method": "r²SCAN", "program": "our DFT code", "energy_above_hull_meV_per_atom": 1, "magnetic_order": "none"}, "run_times": {"this_property": ["Our DFT code, r²SCAN single point with Bader charges (10 atoms, 7×7×7 k-mesh): 7 s on 4 vCPUs (AMD EPYC)."]}}